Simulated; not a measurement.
{"formula": "Nb3Sb", "space_group": "Pm-3n", "property": "surface energy and work function", "of": {"face": "(2 1 1)", "termination": "Nb, with NbSb at 0.54 Å beneath it as cut"}, "method": {"name": "r²SCAN on a slab", "program": "dft", "known_error": "In our r²SCAN tests, work functions were 0.2 eV too low on average and up to 0.7 (37 faces of 16 crystals), and five elements' mean surface energies within 21% of measurement; compounds' are untested."}, "notes": ["The surface stress is rough: in our test on one face of a metal, it went from 0.8 to 1.9 N/m with the mesh and the thickness.", "The cut breaks 29.3 Nb–Nb (2.64 to 3.23 Å) and 23.4 Nb–Sb (2.95 Å) bonds per nm², for the two new faces together.", "The slab is bare and stoichiometric. A learned potential (PET-OMat) chose its cut and starting positions, from which r²SCAN relaxed it. A reconstruction may have been missed, and no other thickness was tried.", "The values leave out spin–orbit coupling."], "structure": {"cell": {"a": 5.281}, "sites": [["Nb", "6c", 0.25, 0, 0.5], ["Sb", "2a", 0, 0, 0]], "relaxed_in": "r²SCAN", "starting_structure": "a measured one from the Crystallography Open Database", "slab": {"atoms": 40, "thickness_A": 10.8, "surface_cell": {"a": 7.47, "b": 9.15, "gamma": 90.0}}}, "values": {"surface_energy_J_per_m2": 2.06, "work_function_eV": 3.8, "tensile_surface_stress_averaged_over_directions_N_per_m": 1.7, "outer_atoms_move_out_from_slab_middle_A": {"Nb": -0.29}}, "ground_state": {"method": "r²SCAN", "program": "dft", "energy_above_hull_meV_per_atom": 0, "magnetic_order": "none"}, "run_times": {"this_property": ["The learned potential PET-OMat, first guess at the structure, which DFT may not use (8 atoms): 12 s on 4 vCPUs (AMD EPYC).", "The learned potential PET-OMat, screening and relaxations of candidate slabs, 3 runs (at most 112 atoms): from 48 s (1 face) to 2.1 min (8 faces) on 16 vCPUs (AMD EPYC), summing to 3.8 min.", "r²SCAN relaxation in a fixed cell, 5 runs (cell with vacuum): from 28 s (24 atoms, 35 k-points, 5 steps) to 58 s (40 atoms, 20 k-points, 7 steps) on 16 vCPUs (AMD EPYC), summing to 3.4 min.", "r²SCAN single point, 6 runs: from 18 s (16 atoms, 832 k-points) to 73 s (40 atoms, 48 k-points, cell with vacuum) on 16 vCPUs (AMD EPYC), summing to 4.6 min.", "r²SCAN single point, 3 runs (8 atoms): from 21 s (1,573 k-points) to 84 s (1,488 k-points) on 4 vCPUs (AMD EPYC), summing to 2.6 min.", "Together these used 3.3 vCPU-hours.", "These runs were for 5 cuts of its faces together."]}}